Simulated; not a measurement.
{"series": "The Al vacancy on ScAl (CsCl type)", "what_changes": "the face", "about": "These values are gathered from the members' own records, and the series may have further members that aren't given here. A pair of members is compared in the methods that have both. The methods disagree on it if two put it in opposite orders, each by more than any stated margin, and it's otherwise too close to tell if one is within that margin. Signs are counted likewise. A percentage is null where the mean size is within the margin. Agreement between methods doesn't show that they're right.", "quantities": [{"quantity": "its migration barrier in the easiest direction, in eV", "methods_and_checks": ["Plane-wave DFT, on the structures of each member's meta-GGA, which began from a learned potential's search. PBEsol and RPBE are single points. A migration barrier is the highest saddle of the lowest route found on which the defect advances without end, over the lowest form that has the same atoms, which needn't lie on that route. The faces are bare and relaxed, and are ideal cuts unless a note says otherwise. A plane's energy here is the mean of an ideal cut's two sides, so a single face of another plane can be lower. This method missed its lab check. The main method differed from 11 measured barriers of a metal's own adatom, on faces of Al, Cu, Ir, Rh and W, by 22% on average (9 too high), and gave no value for 1 more. Our limit for passing is 20%. Vacancies, formation energies and compounds' faces are unchecked."], "members": [{"member": "(100)", "note": "Its cell has 63 sites.", "r²SCAN": 1.25, "PBEsol": 1.22, "RPBE": 1.08}, {"member": "(111)"}]}, {"quantity": "its activation energy in the easiest direction, with its effective formation from the bulk at the exact composition, in eV", "methods_and_checks": ["Plane-wave DFT, on the structures of each member's meta-GGA, which began from a learned potential's search. PBEsol and RPBE are single points. A migration barrier is the highest saddle of the lowest route found on which the defect advances without end, over the lowest form that has the same atoms, which needn't lie on that route. The faces are bare and relaxed, and are ideal cuts unless a note says otherwise. A plane's energy here is the mean of an ideal cut's two sides, so a single face of another plane can be lower. This method missed its lab check. The main method differed from 11 measured barriers of a metal's own adatom, on faces of Al, Cu, Ir, Rh and W, by 22% on average (9 too high), and gave no value for 1 more. Our limit for passing is 20%. Vacancies, formation energies and compounds' faces are unchecked."], "members": [{"member": "(100)", "note": "Its cell has 63 sites.", "r²SCAN": 1.71, "PBEsol": 1.83, "RPBE": 1.42}, {"member": "(111)"}]}]}